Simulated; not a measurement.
{"formula": "Ni3Si0.5Sn0.5", "space_group": "Pm-3m", "property": "random alloy", "of": {"alloy": "Ni3Si1-xSnx", "x": 0.5}, "method": {"name": "r²SCAN on a special quasirandom cell of 64 atoms, at 0 K and without the entropy of mixing", "program": "The DFT code, and icet 4.0 for the arrangement", "known_error": "We have no test on such alloys, and in our tests on eight alloys of two metals, the mixing energy missed the measured or fitted one by 17 meV per atom on average, and by 48 in Cu–Au."}, "notes": ["Neither end member was found to have moments, and the cell was calculated without spin.", "The distances are means over each shared site's 12 nearest atoms.", "r²SCAN puts grey tin, the reference for Sn, about 0.1 eV per atom too far below white tin, the metal (against the real difference in Mehl et al., arXiv:2010.07168). So a metal's formation energy can be about 0.1 eV too high for each Sn atom, as our fit to measured intermetallics also finds, with a wide scatter. That changes its energy above the hull only where elemental Sn is a competing phase."], "caution": "Some of these results are doubtful; see the notes after them.", "structure": {"cell": {"a": 3.582}, "sites": [["Ni", "3c", 0, 0.5, 0.5], [{"Si": 0.5, "Sn": 0.5}, "1a", 0, 0, 0]], "relaxed_in": "r²SCAN", "starting_structure": "one between the relaxed Ni3Si and Ni3Sn, both begun in the structure of Ni3Si, which is a calculated one from the Materials Project"}, "values": {"mixing_energy_meV_per_atom": 25.1, "interaction_parameter_eV_per_shared_site": 0.401, "formation_energy_eV_per_atom": -0.258, "density_g_per_cm3": 9.02, "volume_Å3_per_atom": 11.49, "volume_above_vegards_law_percent": 0.5, "mean_nearest_neighbour_distances_Å": {"Ni–Si": 2.48, "Ni–Sn": 2.59}}, "ground_state": {"method": "r²SCAN", "program": "dft", "energy_above_hull_meV_per_atom": 28}, "notes_on_the_results": {"notes": ["The mixing energy takes the end members on the cell's own k-points, and would be 25.0 meV per atom with them on their usual meshes. In our tests on small cells of metals, the k-points left errors of up to 4 meV per atom in the mixing energy.", "The structure is the supercell's average, in Ni3Si's symmetry, and the atoms lie up to 0.14 Å from its sites. A learned potential took the relaxation's first steps, and DFT finished it.", "The formation energy is relative to ferromagnetic fcc Ni, diamond Si and grey Sn.", "Another structure of this formula, one built by analogy with a form of Ni₆GeSi, in space group P4/mmm, lies 13 meV per atom below the crystal. That structure has a formation energy of −0.271 eV per atom and 11.5 Å³ per atom, and is listed with 8 atoms in its primitive cell. On its own mesh of k-points, that structure's gap is zero in r²SCAN."]}, "run_times": {"this_property": ["r²SCAN single point, 5 runs (4 atoms): from 2 s (256 k-points, spin-polarised) to 8 s (686 k-points, spin-polarised, light settings) on 4 vCPUs, summing to 24 s.", "r²SCAN relaxation, 2 runs (4 atoms, 5 steps): 9 s (5,324 k-points) and 12 s (864 k-points, spin-polarised) on 4 vCPUs.", "r²SCAN single point with band energies (4 atoms, 11×11×11 k-mesh, bands at 190 k-points): 6 s on 4 vCPUs (AMD EPYC 9R45).", "The learned potential PET-OMat, first guess at the structure, which DFT may not use (4 atoms): 6 s on 4 vCPUs (AMD EPYC).", "r²SCAN single point, 12 runs: from 4 s (4 atoms, 256 k-points, spin-polarised) to 26 s (8 atoms, 432 k-points, spin-polarised, light settings) on 4 vCPUs (Intel Xeon), summing to 1.9 min.", "r²SCAN single point (64 atoms, 5×5×5 k-mesh): 4.5 min on 16 vCPUs (Intel Xeon).", "r²SCAN relaxation, 3 runs (4 atoms): from 7 s (686 k-points, spin-polarised, 5 steps) to 16 s (4,394 k-points, 4 steps) on 4 vCPUs (Intel Xeon), summing to 31 s.", "r²SCAN relaxation (64 atoms, 60 k-points, 4 steps): 4.2 min on 16 vCPUs (Intel Xeon).", "r²SCAN single point with band energies (4 atoms, 864 k-points, bands at 176 k-points): 5 s on 4 vCPUs (Intel Xeon).", "The learned potential PET-MAD, relaxations of the shaken end members, with the choice of their supercell (64 atoms): 24 s on 4 vCPUs (AMD EPYC).", "icet and the learned potential PET-MAD, search for a special quasirandom structure, and its relaxation to start DFT from (64 atoms): 32 s on 4 vCPUs (AMD EPYC).", "Together these used 2.6 vCPU-hours.", "Its runs, timed or not, include those on its pure end members."]}}